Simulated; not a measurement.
{"formula": "Na3Ca2TaO6", "space_group": "C2/m", "property": "spin–orbit splittings at the band edges", "method": {"name": "r²SCAN with spin–orbit coupling", "program": "dft", "known_error": "In our tests on 11 semiconductors with no atom heavier than tellurium, r²SCAN's split-off energies were typically 5% under the measured ones (in Carrier and Wei, arXiv:cond-mat/0403409), while its gaps are usually too narrow, and its spin splittings have had only one test against measurement (Sakano et al., arXiv:1205.3005)."}, "notes": ["The bands, and so the gap, were made self-consistent with spin–orbit coupling, with no atom moved.", "The crystal has an inversion, which with time reversal keeps every level twofold, so no band's spins are split.", "Coordinates of k are in the reciprocal axes of the conventional cell.", "The remaining notes are on the crystal's structure and ground state.", "In a wide-gap oxide of Ti, V, Nb, Ta, Mo or W, the gap in r²SCAN is typically 0 to 15% below the measured edge of absorption, by our tests."], "values": {"r²SCAN_gap_without_the_coupling_eV": 4.84, "r²SCAN_gap_with_the_coupling_eV": 4.82, "valence_top_at": "near k = (0.46, 0.46, −0.37)", "conduction_bottom_at": "zone-boundary point k = (0, 1, 0)", "valence_spin_splitting_meV": 0, "valence_spin_splitting_coefficient_α_eV_Å": 0, "conduction_spin_splitting_meV": 0, "conduction_spin_splitting_coefficient_α_eV_Å": 0}, "structure": {"cell": {"a": 5.724, "b": 9.915, "c": 5.749, "beta": 109.67}, "sites": [["Na", "2a", 0, 0, 0], ["Na", "4g", 0, 0.3374, 0], ["Ca", "4h", 0, 0.1668, 0.5], ["Ta", "2d", 0, 0.5, 0.5], ["O", "4i", 0.2773, 0, 0.7057], ["O", "8j", 0.2161, 0.3541, 0.712]], "relaxed_in": "r²SCAN", "starting_structure": "a calculated one from the Alexandria database"}, "ground_state": {"method": "r²SCAN", "program": "dft", "energy_above_hull_meV_per_atom": 8, "magnetic_order": "none"}, "notes_on_the_results": {"notes": ["Without the coupling, neither edge is a threefold level that lies clear of the other bands, so no split-off energy is given.", "The remaining notes are on the crystal's structure and ground state.", "The crystal lies 8 meV per atom above another structure of this formula, a measured one (COD 2011430) in space group Fddd."]}, "run_times": {"this_property": ["r²SCAN+SOC single point with band energies (12 atoms, 4×4×4 k-mesh, with a search for the band edges over many further k-points): 16 s on 16 vCPUs (Intel Xeon)."]}}